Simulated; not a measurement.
{"material": "amorphous Fe₇₀B₁₇Si₁₃", "nominal_atomic_percent": {"B": 17.0, "Fe": 70.0, "Si": 13.0}, "how_its_cells_were_made": "The learned potential PET-OMat-S 1.0 cooled 4 melts of about 100 atoms (starting temperature 2300 to 2500 K) at 64 to 69 K/ps, with its pressure corrected to DFT's, to 45% of their starting temperature, and then to 300 K in a few ps. VASP, in r²SCAN at one k-point, with collinear spin from a ferromagnetic start, then relaxed each glass's atoms and volume at 0 K. So fast a quench leaves more disorder than a real glass has, and the composition may really crystallise or unmix.", "cell": "Number 2 of 4. One cell's values scatter about the glass's.", "atoms_in_the_cell": {"B": 18, "Fe": 72, "Si": 13}, "structure": {"method": "A learned potential's quench, relaxed in r²SCAN by VASP.", "cubic_cell_side_angstrom": 10.321, "positions_angstrom": {"B": [[1.88, 4.7, 3.65], [1.25, 0.4, 0.52], [6.24, 3.27, 4.95], [7.68, 3.04, 4.06], [6.66, 2.05, 7.87], [4.45, 4.21, 7.13], [8.82, 4.52, 6.67], [7.11, 5.55, 1.78], [9.58, 1.36, 6.17], [6.4, 6.46, 5.6], [2.34, 6.88, 9.54], [1.28, 5.77, 8.98], [3.41, 1.78, 6.01], [3.43, 5.46, 6.53], [9.92, 2.45, 2.11], [2.74, 7.49, 0.72], [4.19, 10.13, 1.35], [0.58, 5.83, 3.84]], "Fe": [[8.48, 8.83, 7.72], [5.2, 9.55, 10.03], [4.75, 1.31, 8.57], [4.37, 7.48, 5.3], [2.65, 7.01, 7.51], [0.97, 1.41, 9.0], [4.35, 8.83, 7.78], [6.03, 3.92, 2.95], [2.26, 8.98, 9.31], [2.84, 3.74, 5.32], [2.17, 8.86, 6.17], [5.0, 5.12, 1.01], [5.24, 2.43, 6.45], [6.34, 7.37, 0.78], [1.33, 2.56, 3.52], [7.97, 7.91, 2.26], [10.22, 9.44, 9.48], [2.15, 9.2, 1.66], [1.28, 2.51, 0.91], [8.03, 10.24, 5.79], [7.93, 2.57, 6.13], [0.17, 8.03, 3.56], [6.96, 5.56, 9.49], [2.53, 5.28, 0.66], [6.36, 9.92, 1.86], [3.35, 5.0, 8.74], [3.11, 0.74, 10.09], [6.28, 8.93, 4.11], [4.41, 10.14, 3.34], [8.69, 7.42, 9.72], [8.5, 3.94, 2.48], [8.7, 1.09, 8.24], [0.57, 7.08, 0.52], [2.84, 1.23, 2.12], [9.58, 5.29, 8.63], [6.59, 4.43, 6.92], [9.3, 3.3, 0.13], [2.04, 6.68, 2.56], [5.22, 6.32, 7.44], [7.93, 6.49, 7.21], [9.04, 6.06, 3.21], [7.76, 9.6, 10.16], [9.52, 1.01, 0.39], [4.4, 7.07, 9.7], [0.5, 4.57, 2.03], [6.54, 1.19, 4.15], [0.35, 7.44, 8.14], [2.94, 2.79, 7.87], [7.82, 1.68, 2.03], [2.22, 6.33, 5.05], [0.39, 0.51, 2.49], [4.39, 7.95, 2.1], [2.52, 0.55, 4.63], [0.25, 10.28, 4.78], [1.29, 2.01, 6.05], [0.3, 10.21, 7.26], [7.7, 5.0, 4.89], [4.79, 0.02, 5.84], [5.45, 3.65, 8.97], [9.22, 1.76, 4.09], [5.21, 1.81, 1.46], [4.36, 2.28, 4.06], [3.26, 3.7, 2.4], [4.99, 4.94, 5.15], [10.04, 3.94, 4.82], [10.07, 3.02, 7.5], [8.15, 7.68, 4.92], [6.52, 10.24, 7.9], [1.32, 4.81, 7.02], [6.23, 6.54, 3.39], [10.01, 6.12, 5.77], [6.92, 1.49, 9.96]], "Si": [[8.99, 5.58, 0.78], [9.77, 9.0, 1.37], [6.87, 3.59, 0.72], [4.03, 5.75, 3.21], [6.51, 7.9, 8.8], [6.37, 8.43, 6.4], [1.13, 3.8, 9.32], [7.96, 3.47, 8.57], [2.65, 8.54, 3.9], [3.55, 3.08, 0.05], [2.72, 0.4, 7.56], [8.43, 9.92, 3.42], [10.1, 8.36, 6.01]]}}, "density": {"method": "The volume that VASP's r²SCAN gave after the learned potential's quench.", "known_error": "Against 31 measured amorphous metals it was 3% high on average, and its root-mean-square error in a change was 9%.", "g_per_cm3": 6.92}}